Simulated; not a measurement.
{"formula": "Sc3Ag2Ga4", "space_group": "C2/m", "property": "Bader charges", "method": {"name": "r²SCAN, with Bader's analysis of the density", "program": "our DFT code", "known_error": "In our tests on over 100 crystals, our DFT code's and VASP's mean charges of an element differed by 0.01 e in the median, and by about 0.3 e at most, in perchlorates, where our DFT code's match a calculation with all the electrons."}, "notes": ["A Bader charge is not an oxidation state: in a salt it's usually smaller, and in an alloy it also counts how the atoms share the space.", "Our own script averages the atoms' charges, and gives any maximum of the density on a bond between two like atoms of a non-metal or metalloid to those atoms.", "Electrons between the atoms, as in an electride, count as an atom's unless the density has a maximum there."], "structure": {"cell": {"a": 10.089, "b": 4.421, "c": 8.236, "beta": 116.79}, "sites": [["Sc", "2a", 0, 0, 0], ["Sc", "4i", 0.3344, 0, 0.3358], ["Ag", "4i", 0.3863, 0, 0.721], ["Ga", "4i", 0.0387, 0, 0.3737], ["Ga", "4i", 0.2541, 0, 0.9235]], "relaxed_in": "r²SCAN", "starting_structure": "a calculated one from the Alexandria database"}, "values": {"mean_charges_e": {"Sc": 1.51, "Ag": -0.99, "Ga": -0.64}, "mean_basin_volumes_Å3": {"Sc": 12.0, "Ag": 23.4, "Ga": 20.3}}, "ground_state": {"method": "r²SCAN", "program": "our DFT code", "energy_above_hull_meV_per_atom": 4, "magnetic_order": "none"}, "run_times": {"this_property": ["Our DFT code, r²SCAN single point with Bader charges (9 atoms, 576 k-points): 18 s on 16 vCPUs (AMD EPYC)."]}}